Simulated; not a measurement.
{"material": "amorphous Si₀.₆Al₀.₄O₁.₈ on Ge", "family": "amorphous insulators on silicon, germanium and other cubic channels", "design": {"channel": "Ge", "host": "Si", "guest": "Al", "share": 0.4, "nitrogen": 0}, "what": "one cell of amorphous Si₀.₆Al₀.₄O₁.₈", "formula": "Al16O72Si24", "method": "Quenched from the melt with the learned potential PET-MAD, which also gave the vibrations, and relaxed with its cell in r²SCAN (our DFT code). The gap with vibrations is from one snapshot, so its difference from the gap at rest is noisy. A gap is at Γ. It passes over one filled level for every 20 anions, and up to as many empty ones that are spread over fewer than ten atoms. The optical permittivity is from r²SCAN in VASP.", "check_against_measurements": {"summary": "This method failed its check, against internal photoemission from one group on 12 channels and photoemission from seven groups on silicon. Between channels, a change in the insulator's conduction edge over the channel's valence edge was 0.68 eV off (root mean square), where 0.5 was allowed and predicting no change gives 0.70. A change of insulator was 0.69 eV off for electrons, against 0.64, and 0.87 for holes, against 0.92. Without silica, both were about twice as far off as predicting no change. Against internal photoemission, the conduction edges of insulators other than silica lay 0.5 eV too low on silicon, on average, and 0.5 eV too high on germanium. Barriers for holes were 0.7 eV too high on average, and Al₂O₃'s and HfO₂'s on silicon 0.9 to 2.3 eV too high. Nine of the alloy channels weren't compared, SiGe among them. The channel's gap, which the barrier for electrons subtracts, is unchecked, as are the density, the permittivity and the bonds.", "properties": {}}, "caveats": ["By our own rule, a cell is partly crystallised if its cations' strongest Bragg peak is over half a perfect crystal's. Glassy ones have 0.15 to 0.4 of it, and some lie between.", "The hybrid's gaps of these glasses can miss those of real films by about 2 eV either way. Silica's is 9.9 eV against a measured 8.9 (Afanas'ev and Stesmans, 2000)."], "quench_ps": 13.8, "partly_crystallised": false, "density_g_cm3": 2.303, "optical_permittivity_zz": 2.223, "gap_ev": {"r2scan": 5.161, "hse06": 6.269, "dielectric_dependent_pbe0": 9.076, "dielectric_dependent_pbe0_with_vibrations": 8.695}, "cations": {"Al": {"anions_around": 4.312, "median_bond_angstrom": 1.779}, "Si": {"anions_around": 4.0, "median_bond_angstrom": 1.62}}, "largest_force_left_ev_angstrom": 0.055, "structure_from_learned_potential": {"lattice_angstrom": [[11.763, 0.0, 0.0], [0.0, 11.763, 0.0], [0.0, 0.0, 11.763]], "sites_fractional": [["Si", 0.7951, 0.7563, 0.2103], ["Al", 0.8097, 0.4915, 0.139], ["O", 0.8175, 0.8247, 0.0894], ["Si", 0.6033, 0.9431, 0.7117], ["O", 0.068, 0.4116, 0.3944], ["O", 0.6942, 0.6782, 0.6373], ["Si", 0.1356, 0.3408, 0.4969], ["Si", 0.6585, 0.9832, 0.479], ["Si", 0.1717, 0.2028, 0.9015], ["O", 0.3564, 0.4825, 0.7137], ["Si", 0.0832, 0.5689, 0.1263], ["O", 0.8206, 0.1697, 0.2721], ["O", 0.3713, 0.8994, 0.9223], ["O", 0.7654, 0.2821, 0.6458], ["O", 0.4458, 0.2627, 0.0354], ["O", 0.0764, 0.6996, 0.1664], ["O", 0.6309, 0.2871, 0.2295], ["O", 0.1686, 0.0717, 0.5357], ["O", 0.4646, 0.7563, 0.3311], ["Si", 0.4002, 0.679, 0.4297], ["O", 0.7626, 0.7765, 0.8585], ["O", 0.1348, 0.9207, 0.9258], ["O", 0.554, 0.2771, 0.6823], ["Si", 0.2591, 0.7696, 0.6245], ["O", 0.9955, 0.0629, 0.3496], ["Si", 0.5918, 0.591, 0.6071], ["O", 0.1074, 0.8623, 0.3306], ["O", 0.7344, 0.4333, 0.0282], ["O", 0.0401, 0.0294, 0.7227], ["O", 0.1216, 0.5501, 0.9974], ["O", 0.7252, 0.9805, 0.7555], ["Si", 0.5527, 0.8532, 0.2924], ["Si", 0.7593, 0.2093, 0.5313], ["Al", 0.8313, 0.8927, 0.8035], ["O", 0.3228, 0.4798, 0.9406], ["O", 0.4211, 0.1639, 0.2515], ["Si", 0.4662, 0.1723, 0.697], ["Si", 0.6601, 0.3626, 0.6837], ["O", 0.7629, 0.6359, 0.1455], ["Al", 0.2934, 0.142, 0.4759], ["Al", 0.8345, 0.9761, 0.058], ["Si", 0.9487, 0.1359, 0.2317], ["O", 0.6978, 0.4169, 0.805], ["O", 0.0759, 0.6467, 0.3834], ["O", 0.9613, 0.4992, 0.1406], ["O", 0.6956, 0.0188, 0.0824], ["Al", 0.4224, 0.4141, 0.0326], ["O", 0.741, 0.298, 0.4294], ["O", 0.1484, 0.8505, 0.6184], ["Si", 0.4174, 0.1556, 0.9535], ["Al", 0.0106, 0.3912, 0.2522], ["O", 0.5007, 0.9326, 0.187], ["O", 0.385, 0.1627, 0.589], ["O", 0.5403, 0.5968, 0.7387], ["Al", 0.2564, 0.9574, 0.9951], ["Al", 0.0318, 0.0113, 0.885], ["O", 0.5665, 0.9557, 0.3828], ["Al", 0.113, 0.1495, 0.6543], ["Si", 0.2295, 0.5119, 0.6784], ["O", 0.1885, 0.4568, 0.5572], ["Al", 0.4864, 0.2813, 0.1972], ["O", 0.5509, 0.8298, 0.7834], ["O", 0.0615, 0.2701, 0.5847], ["O", 0.1476, 0.4886, 0.2204], ["O", 0.2357, 0.2719, 0.4356], ["O", 0.0222, 0.2487, 0.2156], ["O", 0.5958, 0.8304, 0.019], ["O", 0.0537, 0.1467, 0.934], ["O", 0.5234, 0.4608, 0.9292], ["O", 0.2785, 0.123, 0.9633], ["Si", 0.4115, 0.8073, 0.834], ["Al", 0.6532, 0.6992, 0.7812], ["O", 0.314, 0.5852, 0.3818], ["O", 0.6782, 0.801, 0.2673], ["O", 0.5161, 0.0455, 0.7192], ["O", 0.4214, 0.2002, 0.8253], ["O", 0.6705, 0.6158, 0.9198], ["Si", 0.03, 0.9093, 0.6479], ["O", 0.4978, 0.0539, 0.9977], ["Al", 0.1384, 0.9827, 0.4098], ["Al", 0.1741, 0.5378, 0.3688], ["O", 0.6579, 0.1145, 0.5208], ["Al", 0.3561, 0.0355, 0.2363], ["O", 0.9355, 0.8411, 0.7136], ["Al", 0.4267, 0.5452, 0.8299], ["O", 0.4045, 0.6821, 0.8826], ["O", 0.6201, 0.9014, 0.5813], ["O", 0.3444, 0.823, 0.7152], ["O", 0.5024, 0.6262, 0.5086], ["Si", 0.0452, 0.747, 0.2971], ["O", 0.8916, 0.9685, 0.9181], ["O", 0.8769, 0.1371, 0.5247], ["Si", 0.7485, 0.2864, 0.2927], ["O", 0.325, 0.7699, 0.5037], ["O", 0.8323, 0.3933, 0.2536], ["O", 0.4395, 0.4203, 0.1753], ["O", 0.9393, 0.0433, 0.1346], ["Si", 0.9035, 0.0257, 0.4515], ["O", 0.9036, 0.7611, 0.2916], ["O", 0.1927, 0.2004, 0.7672], ["Al", 0.7146, 0.7425, 0.9982], ["O", 0.2725, 0.9742, 0.1376], ["O", 0.1723, 0.3287, 0.9584], ["Si", 0.6613, 0.4766, 0.9229], ["O", 0.7864, 0.9599, 0.4262], ["O", 0.9911, 0.9418, 0.5167], ["O", 0.6352, 0.4611, 0.5905], ["Si", 0.5743, 0.9586, 0.0643], ["O", 0.2805, 0.0307, 0.3686], ["O", 0.1494, 0.4773, 0.7875], ["Si", 0.1876, 0.459, 0.9178], ["O", 0.2127, 0.6466, 0.6585]]}, "structure_after_r2scan": {"lattice_angstrom": [[11.808, 0.012, -0.254], [0.012, 11.714, -0.026], [-0.254, -0.026, 11.772]], "sites_fractional": [["Si", 0.7947, 0.7535, 0.2127], ["Al", 0.8099, 0.489, 0.1364], ["O", 0.8216, 0.8228, 0.0948], ["Si", 0.6121, 0.9403, 0.7048], ["O", 0.0542, 0.4111, 0.4007], ["O", 0.6947, 0.6787, 0.6398], ["Si", 0.1211, 0.3474, 0.5081], ["Si", 0.6487, 0.9846, 0.4698], ["Si", 0.1766, 0.2036, 0.9018], ["O", 0.3508, 0.4803, 0.713], ["Si", 0.0829, 0.5638, 0.1338], ["O", 0.8158, 0.1691, 0.268], ["O", 0.3806, 0.9001, 0.9229], ["O", 0.7583, 0.2765, 0.6466], ["O", 0.4495, 0.2656, 0.0349], ["O", 0.0735, 0.6946, 0.1754], ["O", 0.6264, 0.2878, 0.233], ["O", 0.1545, 0.0776, 0.5418], ["O", 0.4609, 0.7546, 0.3244], ["Si", 0.3998, 0.6817, 0.4254], ["O", 0.7751, 0.7641, 0.8606], ["O", 0.1441, 0.921, 0.9226], ["O", 0.5459, 0.2823, 0.6773], ["Si", 0.2662, 0.7789, 0.6195], ["O", 0.9846, 0.0597, 0.3565], ["Si", 0.5932, 0.5911, 0.6045], ["O", 0.1027, 0.8632, 0.3357], ["O", 0.7328, 0.4266, 0.0269], ["O", 0.037, 0.0284, 0.725], ["O", 0.126, 0.5469, 0.0077], ["O", 0.7425, 0.9582, 0.7374], ["Si", 0.5512, 0.8467, 0.2806], ["Si", 0.7564, 0.2083, 0.5291], ["Al", 0.8457, 0.8756, 0.803], ["O", 0.3256, 0.4891, 0.9393], ["O", 0.4072, 0.1768, 0.2523], ["Si", 0.471, 0.1697, 0.6989], ["Si", 0.6565, 0.3613, 0.6801], ["O", 0.7645, 0.6344, 0.1395], ["Al", 0.2787, 0.1459, 0.4895], ["Al", 0.8406, 0.9713, 0.0553], ["Si", 0.9437, 0.1341, 0.2359], ["O", 0.6965, 0.4135, 0.8031], ["O", 0.0777, 0.6473, 0.3942], ["O", 0.9602, 0.4947, 0.138], ["O", 0.7039, 0.0161, 0.0744], ["Al", 0.4266, 0.4183, 0.0287], ["O", 0.7494, 0.3002, 0.4288], ["O", 0.1541, 0.859, 0.6099], ["Si", 0.4241, 0.1565, 0.9526], ["Al", 0.0056, 0.3893, 0.2564], ["O", 0.5131, 0.9158, 0.1668], ["O", 0.3851, 0.1461, 0.5935], ["O", 0.5414, 0.5938, 0.7335], ["Al", 0.267, 0.9577, 0.9935], ["Al", 0.0366, 0.0099, 0.8872], ["O", 0.561, 0.9552, 0.3672], ["Al", 0.1004, 0.1531, 0.6591], ["Si", 0.2257, 0.522, 0.6811], ["O", 0.1742, 0.4704, 0.5592], ["Al", 0.4823, 0.287, 0.1972], ["O", 0.5574, 0.8307, 0.7784], ["O", 0.0489, 0.2783, 0.595], ["O", 0.1422, 0.4831, 0.2331], ["O", 0.2268, 0.2806, 0.4584], ["O", 0.0202, 0.2451, 0.2246], ["O", 0.6076, 0.8282, 0.0006], ["O", 0.0608, 0.1467, 0.9355], ["O", 0.5233, 0.4579, 0.9233], ["O", 0.286, 0.1238, 0.9621], ["Si", 0.4201, 0.8127, 0.83], ["Al", 0.6555, 0.6973, 0.7821], ["O", 0.3112, 0.585, 0.385], ["O", 0.6776, 0.7901, 0.2685], ["O", 0.5417, 0.0536, 0.7273], ["O", 0.4245, 0.1985, 0.8238], ["O", 0.6704, 0.6117, 0.9179], ["Si", 0.0347, 0.9064, 0.6506], ["O", 0.5069, 0.0561, 0.9945], ["Al", 0.1237, 0.9848, 0.4173], ["Al", 0.1716, 0.5354, 0.3831], ["O", 0.652, 0.1178, 0.5087], ["Al", 0.3267, 0.0589, 0.2433], ["O", 0.9552, 0.8283, 0.721], ["Al", 0.4291, 0.5462, 0.8245], ["O", 0.4107, 0.6852, 0.8721], ["O", 0.6047, 0.9069, 0.5711], ["O", 0.3509, 0.8381, 0.7111], ["O", 0.5043, 0.6287, 0.5043], ["Si", 0.0439, 0.7443, 0.3046], ["O", 0.9, 0.9605, 0.9185], ["O", 0.872, 0.1326, 0.5306], ["Si", 0.748, 0.2875, 0.2921], ["O", 0.3288, 0.7745, 0.5003], ["O", 0.8317, 0.393, 0.2524], ["O", 0.4403, 0.4273, 0.1717], ["O", 0.942, 0.0419, 0.1374], ["Si", 0.8945, 0.0213, 0.4556], ["O", 0.9028, 0.7553, 0.2983], ["O", 0.1909, 0.201, 0.7677], ["Al", 0.7236, 0.7355, 0.9982], ["O", 0.2778, 0.9756, 0.1375], ["O", 0.1807, 0.3319, 0.9548], ["Si", 0.6606, 0.4727, 0.9196], ["O", 0.7772, 0.9573, 0.4257], ["O", 0.9829, 0.9367, 0.5213], ["O", 0.6364, 0.4608, 0.5864], ["Si", 0.5831, 0.9532, 0.0548], ["O", 0.2574, 0.0464, 0.3716], ["O", 0.1482, 0.4918, 0.79], ["Si", 0.1908, 0.465, 0.9197], ["O", 0.2217, 0.6577, 0.6608]]}, "run_times": ["r²SCAN and HSE06 on the channel's crystal in our DFT code (8 atoms): 44 s on 16 vCPUs (Intel Xeon).", "melt, quench and vibrations of the glass with PET-MAD, 6 runs (112 atoms): 2,626 to 3,510 s each on 4 vCPUs (AMD EPYC).", "r²SCAN relaxation of the glass in our DFT code, 6 runs (112 atoms): 91 to 248 s each on 16 vCPUs (AMD EPYC, Intel Xeon).", "levels of the glass in our DFT code, once with HSE06 and twice with dielectric-dependent PBE0, 6 runs (112 atoms): 170 to 353 s each on 16 vCPUs (AMD EPYC, Intel Xeon).", "melt and quench of the insulator on the channel with PET-MAD, 10 runs (244 atoms): 674 to 1,602 s each on 16 vCPUs (AMD EPYC, Intel Xeon).", "r²SCAN relaxation of the stack in our DFT code, 10 runs (244 atoms): 196 to 440 s each on 16 vCPUs (AMD EPYC, Intel Xeon)."]}